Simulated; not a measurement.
{"formula": "KLi4TlBi2", "space_group": "P4/mmm", "property": "refractive index and optical absorption", "method": {"name": "r²SCAN by independent particles, moved to HSE06's gap, without excitons, local fields, phonons or spin–orbit coupling", "program": "dft", "known_error": "In our test on PbTe, whose gap spin–orbit coupling nearly closes, this method falsely made it a solar cell of 28% efficiency."}, "notes": ["If p, d or f levels of Tl and Bi form a band edge, spin–orbit coupling mixes them, which can shrink the spread between polarisations.", "The remaining notes are on the crystal's structure and ground state.", "Without spin–orbit coupling, the gap in r²SCAN of a compound of Pb, Bi or Po can be far wider than the real one, as it is in PbTe and Bi₂Te₃.", "With spin–orbit coupling a gap in r²SCAN is usually too narrow, so it needn't be nearer the real one than the gap without."], "caution": "Some of these results are doubtful; see the notes after them.", "values": {"refractive_index_at_long_wavelengths": 5.27, "electronic_permittivity": 27.7, "refractive_index_at_589_nm": 2.36, "refractive_index_at_589_nm_by_polarisation": {"across c": 2.19, "along c": 2.71}, "birefringence_at_long_wavelengths": 0.391, "birefringence_at_589_nm": 0.525, "abbe_number": null, "onset_of_direct_absorption_at_1_per_μm_eV": 0.6, "onset_above_band_gap_eV": 0.36, "onset_of_direct_absorption_at_10_per_μm_eV": 0.82, "direct_absorption_at_589_nm_per_μm": 62, "efficiency_of_an_ideal_solar_cell_0.5_μm_thick_by_direct_absorption_percent": 2.3}, "structure": {"cell": {"a": 5.123, "c": 7.265}, "sites": [["K", "1a", 0, 0, 0], ["Li", "4i", 0, 0.5, 0.2652], ["Tl", "1d", 0.5, 0.5, 0.5], ["Bi", "1b", 0, 0, 0.5], ["Bi", "1c", 0.5, 0.5, 0]], "relaxed_in": "r²SCAN", "starting_structure": "a calculated one from the Open Quantum Materials Database"}, "ground_state": {"method": "r²SCAN", "program": "dft", "energy_above_hull_meV_per_atom": 48, "magnetic_order": "none"}, "notes_on_the_results": {"notes": ["Spin–orbit coupling takes much of HSE06's gap, so this spectrum, which lacks it, may be far from the real one.", "Every transition is moved down by 0.03 eV, which makes the least direct gap 0.34 eV, as in HSE06. The band gap in HSE06 is 0.24 eV, and without phonons nothing is absorbed between the two.", "The transition across r²SCAN's least direct gap, at R, is allowed: its Kane energy 2|p|²/m is 1.33 eV, as a mean over polarisations (2.0 across c and 0.00 along c).", "Some polarisation reaches 1 per μm at 0.54 eV, and at 0.66 eV all of them do, a spread of 0.12 eV. By axis, it is first reached at 0.54 eV across c and 0.66 eV along c.", "Up to 7 eV, the mean ε₂, smoothed by 0.1 eV, has peaks of 40 at 1.4 eV and 11 at 3.8 eV.", "Light of 589 nm lies above the direct gap, so the index there is the real part of a complex one, which we haven't tested and which can change fast with the wavelength. The mean index doesn't rise from 656 nm to 486, where it is 2.61 and 2.15, so it has no Abbe number.", "Sunlight (AM1.5G) offers 69.0 mA/cm² above the band gap of 0.24 eV, of which a film 500 nm thick on a mirror, with no reflection at its front, absorbs 64.2 by direct transitions. With only the radiative loss of a perfect absorber with that gap, a film's efficiency would be 2.3%.", "Spin–orbit coupling, which is left out, leaves little or no band gap, and may move the onsets too. A solar cell's efficiency could be far from this one.", "The onsets share the error of HSE06's gap. In our tests on 27 semiconductors to which it gave under 1 eV, HSE06 missed the measured gap by 0.2 eV on average.", "The remaining notes are on the crystal's structure and ground state.", "Spin–orbit coupling takes the ground state's density of states at the Fermi level from 0.00 to 0.02 per eV per atom."]}, "run_times": {"this_property": ["HSE06 single point with band energies, 4 runs (8 atoms, 72 k-points): from 10 s to 22 s (both of those: bands at 5 k-points) on 16 vCPUs (Intel Xeon), summing to 62 s.", "r²SCAN single point with independent-particle optics (8 atoms, 245 k-points, 68 bands, k·p interpolation between the k-points): 54 s on 4 vCPUs (Intel Xeon).", "r²SCAN single point with independent-particle optics (8 atoms, 245 k-points, 1 k-point for the optics, 11 empty bands): 17 s on 4 vCPUs (Intel Xeon).", "Together these used 21 vCPU-minutes."]}}